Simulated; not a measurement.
{"property": "binding energies and charge levels of a defect pair", "host": "bixbyite In₂O₃", "formula": "In2O3", "space_group": "Ia-3", "defect": "an interstitial H next to an interstitial H", "symbol": "H_i–H_i", "method": "The defects' values and the gaps are calculated by DFT, and not measured. The main ones are the hybrid HSE06's, with PBE0's and r²SCAN's beside them where those were obtained. The program is the DFT code, a plane-wave PAW code, at 420 eV, with one mean-value k-point in each supercell. In every functional the cell is held at r²SCAN's lattice, and the host's sites and the distances between them are r²SCAN's. At each charge r²SCAN relaxed many starts in the small cell (sites, bonds made or broken, spins and random moves), and the best of those in the main cell. HSE06 then relaxed the best few at the charges that might be stable, with further starts where a carrier might settle on one atom. PBE0, whose gap is wider, relaxed HSE06's lowest states again. Charged cells have Kumagai and Oba's correction (Phys. Rev. B 89, 195205), by our own code, with the static permittivity. Band edges are the perfect crystal's in the same functional, a hybrid's from a coarse mesh plus r²SCAN's change to a fine one, and they aren't shifted to the measured gap. As a check of the size, r²SCAN's lowest structures were relaxed again in the large cell. There is no spin–orbit coupling, dispersion term or vibrational energy. Each run's spin is collinear and fixed. Open shells with no net spin were tried only on dangling bonds in a covalent crystal, or where some moments had turned over by themselves. Holes on separate anions were mostly tried only with parallel spins, so their net spin is undecided.", "known_error": "Against 60 measured levels of pairs, most of them in Si and none a deep one in an oxide, this method's HSE06 missed by 0.09 eV on average and by at most 0.42, so close levels or spins may be in the wrong order, and 14 of the 60 came out metastable or at or beyond a band's edge. Against 18 measured binding energies HSE06 missed by 0.21 eV on average and by at most 0.74, nearly always binding too strongly. Other functionals' values weren't checked against measurements. Levels in wide-gap oxides and nitrides are probably less sure, since they move with the share of exact exchange. The large cell moved about 95% of r²SCAN's levels and bindings by 0.09 eV or less, though it tends to move a layered host's further. Searching 61 defects again, with three times the random moves, found a lower state in HSE06 for 5 of them, by 0.2 to 0.5 eV, and at 7 of 183 stable charges.", "definitions": "The two parts are nearest neighbours of their kinds of site, and an interstitial lies beside its partner or on an atom beside it. A binding energy is the separate parts' energy less the pair's, so it's positive where they attract. At a fixed charge the parts share it in the cheapest way that their counted states allow, which may leave a hole (h⁺) or an electron (e⁻) to the crystal. At a given Fermi level each has its own stable charge, and electrons come and go at that level. A neutral defect is the lowest of its neutral state and its charged ones with their carriers given to the crystal, at the band's edge or self-trapped. Each charge has the lowest sites, shape and spin that were found for it, so a level may join states on unlike sites. Levels are thermodynamic. Stable charges, structures and unlabelled values are HSE06's. A level at or just beyond an edge is of a localised state, and may lie inside the real gap, above all where HSE06's is too narrow. Another functional's values are for the same charges, from its own valence band, and may lie outside its own gap. They're left out where no such state was obtained in it, or its lowest isn't counted. A state isn't counted if a carrier has over 30% of its weight spread on the far half of the atoms, so shallow, hydrogen-like levels are missing, and such a donor or acceptor shows as charged across the gap. Nor is one in which the host breaks down at an extreme charge, by joining its anions with more holes than the parts bring or by further atoms leaving their sites, though most that have a milder charge's shape do count, as do most pairs with v_O at +2. Such states weren't searched in full. A state's energy is its cell's less the perfect cell's, with its electrons exchanged at the valence band's top and no reservoir for its atoms. Its nearest atoms are in Å from its middle. An atom's moment is the spin in its share of the cell, which can be a neighbour's dangling bond's. A small v is a vacancy.", "band_gap_eV": {"HSE06": 2.6, "PBE0": 3.3, "r2SCAN": 1.66}, "binding_energies": {"at_fixed_charge": [{"reaction": "H_i(+1) + H_i(+1) → H_i–H_i(+2)", "binding_eV": {"HSE06": -0.29, "PBE0": -0.29, "r2SCAN": -0.29, "r2SCAN_in_the_large_cell": -0.29}}], "by_fermi_level_in_HSE06": [{"fermi_level": "the host's own trapped hole's", "reaction": "H_i(+1) + H_i(+1) → H_i–H_i(+2)", "binding_eV": {"HSE06": -0.29}}, {"fermi_level": "mid-gap", "reaction": "H_i(+1) + H_i(+1) → H_i–H_i(+2)", "binding_eV": {"HSE06": -0.29}}, {"fermi_level": "the conduction band's bottom", "reaction": "H_i(+1) + H_i(+1) → H_i–H_i(+2)", "binding_eV": {"HSE06": -0.29}}], "between_neutral_defects_in_HSE06": {"binding_eV": {"HSE06": -0.29}, "with_their_carriers_in_the_crystal": ["H_i–H_i(+2)", "H_i(+1)"]}}, "stable_charges_in_HSE06": [2], "charge_transition_levels": [], "parts_alone": {"H_i": {"stable_charges_in_HSE06": [1], "charge_transition_levels": []}}, "states": [{"method": "HSE06", "charge": 2, "stable_for_fermi_levels_eV": [0.0, 2.6], "net_spin_μB": 0, "structure": "One H lies between the sites, with 1 O at 0.98 Å. One H lies between the sites, with 1 O at 0.98 Å. Those two atoms are 3.04 Å apart.", "energy_eV": {"HSE06": -36.849}, "of_which_Kumagai_Oba_correction_eV": 0.602, "nearest_atoms": ["H 1.22 -0.77 -0.47", "H -1.22 0.77 0.47", "O -1.83 0.09 0.84", "O 0.57 -0.39 -1.10", "O -0.14 2.07 1.03", "O 2.53 -0.21 0.62", "In 1.53 1.48 -0.28", "In -1.04 1.02 2.73", "O 0.24 -2.51 1.08", "In -1.15 -1.70 -0.39", "O 2.66 -2.53 -1.72", "In -3.68 0.68 -0.38", "O -2.50 2.19 -1.30", "In 1.17 -1.65 -2.93", "O -2.35 -0.56 -1.74", "O -0.09 -3.01 -1.69", "In 1.80 -1.56 2.25", "In -1.09 3.55 -0.32", "In 4.03 -1.56 -0.30", "In 1.48 -3.78 -0.29"], "next_state_found": {"method": "HSE06", "higher_by_eV": {"HSE06": 0.03}, "net_spin_μB": 0, "structure": "One H lies between the sites, with 1 O at 0.98 Å. One H lies between the sites, with 1 O at 0.99 Å. Those two atoms are 3.87 Å apart."}}], "search": {"charges_tried": [0, 1, 2], "r2SCAN_relaxations_in_the_small_cell": 183, "r2SCAN_relaxations_in_the_main_cell": 17, "HSE06_relaxations": 3}, "host_crystal": {"lattice": "relaxed in r²SCAN", "primitive_cell_Å": ["5.0785 5.0785 5.0785", "5.0785 -5.0785 -5.0785", "-5.0785 5.0785 -5.0785"], "atoms_Å": ["In 0.0000 0.0000 0.0000", "In 0.0000 5.0785 0.0000", "In 0.0000 0.0000 -5.0785", "In 5.0785 0.0000 0.0000", "In -2.1945 5.0785 -2.5393", "In 7.2731 0.0000 -2.5393", "In 2.1945 0.0000 -2.5393", "In 2.8840 5.0785 -2.5393", "In 2.5393 2.8840 0.0000", "In 2.5393 2.1945 -5.0785", "In 7.6178 2.1945 0.0000", "In -2.5393 2.8840 -5.0785", "In 0.0000 2.5393 -7.2731", "In 5.0785 2.5393 2.1945", "In 5.0785 2.5393 -2.8840", "In 0.0000 2.5393 -2.1945", "O 0.9685 1.4232 -3.7361", "O 4.1100 3.6553 -1.3424", "O -0.9685 3.6553 -3.7361", "O 6.0471 1.4232 -1.3424", "O 0.9685 8.7339 -1.3424", "O 4.1100 -3.6553 -3.7361", "O -0.9685 6.5017 -1.3424", "O 6.0471 -1.4232 -3.7361", "O 1.3424 6.0471 -3.6553", "O 3.7361 -0.9685 -1.4232", "O 1.3424 4.1100 -1.4232", "O 3.7361 0.9685 -3.6553", "O 3.7361 6.0471 3.6553", "O 1.3424 -0.9685 -8.7339", "O 3.7361 4.1100 1.4232", "O 1.3424 0.9685 -6.5017", "O 1.4232 6.4210 0.9685", "O 3.6553 -1.3424 -6.0471", "O 3.6553 6.4210 -0.9685", "O 1.4232 -1.3424 -4.1100", "O 3.6553 3.7361 -4.1100", "O 1.4232 1.3424 -0.9685", "O 1.4232 3.7361 -6.0471", "O 3.6553 1.3424 0.9685"], "static_permittivity_in_r2SCAN_xx_yy_zz": [10.5, 10.5, 10.5], "supercells": {"small": {"atoms": 80, "nearest_image_Å": 10.2}, "main": {"atoms": 160, "nearest_image_Å": 14.4, "matrix": [[-1, 1, 0], [-1, -1, -2], [-1, -2, -1]], "k_point": [-0.02, 0.52, -0.25]}, "large": {"atoms": 320, "nearest_image_Å": 17.6}}}, "notes_on_the_results": {"notes_with_values_in_HSE06_unless_they_name_another_method": ["In HSE06 the host traps a hole by itself, 0.11 eV from the band's edge, so a further one that a defect holds no more than 0.05 eV deeper isn't counted."]}, "run_times": ["search of many r²SCAN relaxations, four at a time, in the small cell, 5 runs (81 to 82 atoms): 575 to 1,621 s each on 16 vCPUs (AMD EPYC).", "r²SCAN relaxation, in the main cell, 18 runs: 64 to 164 s each on 8 vCPUs (AMD EPYC, Intel Xeon).", "HSE06 band edges, in the primitive cell (40 atoms): 15 s on 32 vCPUs (AMD EPYC).", "r²SCAN band edges, in the primitive cell, 2 runs (40 atoms): 7 to 12 s each on 32 vCPUs (AMD EPYC).", "HSE06 relaxation, in the main cell, 4 runs: 6 to 8 s each on one H100.", "r²SCAN relaxation, in the large cell: 54 s on 32 vCPUs (AMD EPYC).", "r²SCAN relaxation, in the large cell: 6 s on one H100.", "PBE0 relaxation, in the main cell, 2 runs: 6 to 7 s each on one H100.", "PBE0 band edges, in the primitive cell (40 atoms): 12 s on 32 vCPUs (AMD EPYC)."]}